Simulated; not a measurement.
{"material": "amorphous SiO₂/largely crystalline HfO₂ with an oxide layer of 50% Ge and 50% La, at 3.6×10¹⁴ cations/cm²", "family": "thinner and thicker dipole layers between amorphous silica and largely crystalline hafnia", "design": {"dopant": "La", "codopant": "Ge", "share": 50, "cations": 4}, "added_cations_1e14_per_cm2": {"Ge": 1.81, "La": 1.81}, "method": "Learned potentials made this structure. NEP89 quenched the two films, and PET-MAD relaxed them, and then, with every mass set to 25 u, melted the middle of the stack at 5000 K, held it at 3200 K for 4.5 ps, cooled it to 1400 K in 9 ps and then to 100 K, and relaxed it. r²SCAN at 500 eV (PAW, Γ point, dipole correction) then relaxed it for up to 12 steps, towards 0.12 eV/Å. Atoms tagged 0 stayed where the potentials put them, and those tagged 2 moved as one body. The undoped stacks' and crystalline oxides' values were calculated beforehand in the DFT code, with the same PAW files. A threshold shift is the vacuum step of a blank, which is the same stack with a layer of HfO₂, less this stack's. The blank's layer has as many cations as this one. What HSE06 adds to the blank is taken from a blank with eight. No cell was tested for whether bonds still join the silica to the hafnia.", "check_against_measurements": "At this dose the method failed its check. With La, Al and Y, mean shifts from the blank were 0.165 V off, where predicting no shift gives 0.166, though the three came out in the measured order. From the stack with no layer, which wasn't the check's zero, they were 0.05 V off. The measured values were interpolated or scaled from other doses, and the other elements and quantities are unchecked at this one. No measured shift was compared for Ge. Measured with La alone, in other stacks: −55 mV for each 10¹⁴/cm² (Suarez-Segovia et al., IEEE Electron Device Letters), and −0.35 V from a cap of unknown dose (Sato et al., VLSI Symposium 2008).", "limits": "There is no silicon channel, gate metal or fixed charge, and the layer was put at the interface by hand. The potentials have no explicit long-range electrostatics. PET-MAD's energies favour large dipoles more than r²SCAN's do, so it probably exaggerates differences between layers. The slab's free faces can set its gap. The melt's height is fixed by an assumed volume for each oxide, which the added thickness mostly repeats.", "note": "This is one small glass. Its step scatters from glass to glass by 0.6 to 1.2 V, depending on the layer, so only the mean of many is a prediction. A state's shares are as the DFT code divides it among the atoms, and another division would give other shares.", "zero_of_the_shifts": "The blank only adds HfO₂ to HfO₂, which should shift nothing, yet its vacuum step lies 0.21 ± 0.05 V from that of the stack with no layer, for an unknown cause. So the zero of these shifts is unsure by about that much, and those from the blank were mostly more negative than the measured ones.", "threshold_shift_of_all_cells_V": {"mean": -0.225, "standard_error": 0.069, "cells": 127, "mean_from_the_stack_with_no_layer": -0.007}, "r2SCAN": {"vacuum_step_hafnia_less_silica_eV": -0.697, "slab_gap_eV": 4.164, "highest_filled_state_shares": {"O": 0.95, "Si": 0.0, "Hf": 0.05, "La": 0.0, "Ge": 0.0}, "lowest_empty_state_shares": {"O": 0.57, "Si": 0.05, "Hf": 0.08, "La": 0.07, "Ge": 0.23}, "threshold_shift_V": -0.75, "largest_force_left_eV_per_angstrom": 0.114, "dopants": {"Ge": {"effective_coordination_number": 3.85, "oxygen_bond_angstrom": 1.767, "share_of_its_oxygens_on_Si": 0.14, "share_of_its_oxygens_on_Hf": 0.86}, "La": {"effective_coordination_number": 5.29, "oxygen_bond_angstrom": 2.44, "share_of_its_oxygens_on_Si": 0.5, "share_of_its_oxygens_on_Hf": 0.5}}, "Si_O_Si_bridges": 47, "oxygens_on_one_Si": 3, "O_O_bonds": 0}, "structure_from_the_learned_potentials": {"cell_angstrom": [10.5, 10.5, 28.0], "elements": "O Si O O O O Si O O O Si O O Si O O Si Si Si O O Si O O O Si Si O Si O O O Si O O Si Si O O Si O Si O Si O O O O Si Si O O Si O O Si O O Si O O O O O O O Si O O O Si O O O Hf O O O O O Hf O O Hf O O Hf O O O Hf O O O Hf O O O Hf O Hf O O O O O O O O O O O Hf O O Hf Hf Hf O O Hf O O Hf Hf Hf Hf Hf Hf Hf O O O Hf Hf Hf O O O O O O Hf O La Ge O O O O Ge O La O O", "tags": "01001000101100110111010010110011010010011000100000010010000101110110111111221222111211221221211221211122211212222211212222212122211111112111121211111111111", "positions_angstrom": [[7.891, 5.193, 6.407], [9.267, 1.742, 10.504], [6.822, 0.282, 8.137], [1.609, 0.13, 8.088], [1.872, 1.433, 10.368], [0.536, 1.276, 5.966], [8.693, 3.921, 7.072], [8.406, 7.182, 8.109], [3.347, 8.846, 11.995], [0.491, 7.145, 8.001], [9.692, 4.505, 10.024], [7.772, 1.603, 9.951], [2.058, 3.404, 5.458], [9.74, 7.282, 9.047], [9.577, 6.134, 10.209], [7.049, 8.935, 10.026], [4.563, 2.6, 8.346], [2.139, 7.87, 11.409], [2.096, 4.841, 10.985], [5.799, 4.554, 11.86], [5.439, 8.671, 7.84], [9.882, 9.348, 11.294], [3.94, 5.146, 5.319], [1.858, 6.798, 5.728], [0.796, 4.334, 10.183], [4.308, 0.776, 6.017], [5.498, 6.111, 11.664], [1.741, 7.555, 14.423], [6.03, 9.64, 8.991], [7.02, 7.79, 5.934], [5.857, 9.535, 12.303], [3.907, 1.011, 12.01], [7.302, 1.797, 8.403], [9.817, 8.733, 9.782], [4.41, 7.724, 5.573], [0.564, 7.515, 6.405], [7.071, 8.614, 11.614], [9.622, 7.086, 5.777], [4.414, 2.258, 5.269], [3.15, 2.127, 11.066], [9.784, 0.489, 11.403], [1.221, 1.483, 8.89], [6.127, 2.892, 8.444], [3.434, 6.524, 6.055], [3.118, 5.104, 9.787], [3.928, 3.719, 7.391], [5.436, 10.142, 5.66], [4.317, 1.161, 7.609], [8.194, 6.815, 6.528], [3.628, 3.622, 5.802], [8.135, 2.38, 7.119], [1.914, 6.252, 11.84], [0.884, 2.815, 6.387], [3.536, 6.479, 7.664], [10.138, 1.612, 9.144], [1.424, 10.497, 6.466], [8.848, 4.271, 8.632], [2.868, 0.084, 5.729], [5.616, 8.594, 6.224], [9.276, 3.29, 11.062], [0.703, 9.109, 6.147], [6.798, 7.071, 11.932], [2.694, 3.524, 11.856], [4.782, 10.096, 9.974], [10.112, 3.799, 6.298], [4.08, 2.569, 9.858], [3.598, 6.557, 9.278], [1.507, 2.741, 7.903], [4.957, 6.717, 10.191], [8.574, 8.893, 12.147], [4.449, 9.989, 11.566], [2.545, 7.704, 9.832], [3.053, 9.728, 15.225], [6.618, 8.731, 18.944], [10.113, 0.652, 21.202], [8.365, 10.036, 20.915], [10.094, 0.924, 19.012], [6.613, 9.714, 22.727], [8.364, 7.312, 20.723], [8.361, 2.062, 20.716], [9.988, 4.864, 17.261], [8.353, 6.225, 17.122], [8.304, 0.96, 17.085], [4.862, 8.566, 22.304], [8.309, 3.739, 16.927], [1.435, 0.902, 17.147], [1.362, 8.568, 22.308], [1.362, 4.789, 20.918], [4.801, 3.714, 16.916], [4.862, 10.037, 20.912], [8.362, 3.313, 22.302], [4.698, 6.324, 17.092], [8.363, 4.787, 20.915], [5.064, 8.901, 16.912], [8.378, 7.576, 18.586], [3.114, 2.021, 22.671], [3.117, 7.272, 22.68], [1.346, 8.891, 16.988], [6.612, 5.901, 21.206], [3.151, 3.411, 18.881], [10.023, 10.2, 17.291], [10.407, 9.972, 15.163], [4.86, 4.789, 20.916], [6.609, 7.273, 22.675], [6.612, 2.021, 22.669], [3.064, 6.156, 19.078], [3.025, 5.243, 15.15], [4.859, 7.313, 20.72], [4.918, 0.92, 17.08], [4.86, 2.062, 20.715], [10.109, 2.02, 22.674], [1.362, 10.038, 20.915], [3.112, 0.652, 21.2], [1.359, 7.315, 20.725], [3.15, 8.714, 18.721], [8.332, 2.358, 18.556], [8.364, 8.565, 22.306], [3.143, 4.839, 17.444], [3.111, 9.714, 22.728], [1.359, 2.065, 20.718], [4.861, 3.313, 22.301], [10.114, 9.712, 22.731], [10.11, 7.27, 22.684], [1.36, 7.568, 18.627], [10.112, 5.903, 21.209], [1.342, 2.318, 18.582], [1.361, 3.316, 22.304], [6.614, 0.65, 21.2], [3.111, 5.904, 21.208], [6.657, 10.164, 17.508], [10.187, 6.163, 18.976], [1.38, 3.799, 17.126], [6.608, 0.934, 19.083], [6.625, 4.97, 17.184], [4.899, 7.588, 18.636], [4.88, 2.335, 18.568], [6.612, 4.462, 22.729], [6.148, 5.382, 15.187], [10.137, 8.714, 18.775], [6.585, 3.464, 18.722], [6.557, 6.178, 18.978], [10.112, 4.461, 22.731], [3.194, 10.242, 17.344], [3.11, 4.462, 22.731], [4.503, 7.475, 14.981], [1.417, 5.987, 15.204], [8.303, 8.988, 17.066], [3.167, 0.915, 19.057], [10.055, 3.429, 18.768], [1.509, 6.323, 16.995], [1.397, 9.146, 15.188], [0.8, 8.722, 11.824], [4.944, 4.123, 13.946], [4.506, 6.384, 12.957], [10.411, 5.214, 15.196]]}, "structure_after_r2SCAN": {"cell_angstrom": [10.5, 10.5, 28.0], "elements": "O Si O O O O Si O O O Si O O Si O O Si Si Si O O Si O O O Si Si O Si O O O Si O O Si Si O O Si O Si O Si O O O O Si Si O O Si O O Si O O Si O O O O O O O Si O O O Si O O O Hf O O O O O Hf O O Hf O O Hf O O O Hf O O O Hf O O O Hf O Hf O O O O O O O O O O O Hf O O Hf Hf Hf O O Hf O O Hf Hf Hf Hf Hf Hf Hf O O O Hf Hf Hf O O O O O O Hf O La Ge O O O O Ge O La O O", "tags": "01001000101100110111010010110011010010011000100000010010000101110110111111221222111211221221211221211122211212222211212222212122211111112111121211111111111", "positions_angstrom": [[7.891, 5.193, 6.407], [9.282, 1.755, 10.49], [6.822, 0.282, 8.137], [1.609, 0.13, 8.088], [1.859, 1.408, 10.371], [0.536, 1.276, 5.966], [8.693, 3.921, 7.072], [8.406, 7.182, 8.109], [3.528, 8.845, 11.98], [0.491, 7.145, 8.001], [9.714, 4.506, 10.011], [7.78, 1.627, 9.949], [2.058, 3.404, 5.458], [9.74, 7.282, 9.047], [9.59, 6.13, 10.204], [7.088, 8.959, 9.999], [4.563, 2.6, 8.346], [2.228, 7.803, 11.627], [2.099, 4.809, 10.956], [6.164, 4.568, 11.46], [5.439, 8.671, 7.84], [9.948, 9.366, 11.271], [3.94, 5.146, 5.319], [1.858, 6.798, 5.728], [0.829, 4.322, 10.091], [4.308, 0.776, 6.017], [5.653, 6.056, 11.278], [2.06, 7.742, 13.624], [6.03, 9.64, 8.991], [7.02, 7.79, 5.934], [5.971, 9.661, 12.305], [3.956, 1.051, 11.983], [7.302, 1.797, 8.403], [9.82, 8.733, 9.77], [4.41, 7.724, 5.573], [0.564, 7.515, 6.405], [7.136, 8.688, 11.581], [9.622, 7.086, 5.777], [4.414, 2.258, 5.269], [3.134, 2.107, 11.046], [9.79, 0.496, 11.374], [1.221, 1.483, 8.89], [6.127, 2.892, 8.444], [3.434, 6.524, 6.055], [3.205, 5.101, 9.846], [3.928, 3.719, 7.391], [5.436, 10.142, 5.66], [4.317, 1.161, 7.609], [8.194, 6.815, 6.528], [3.628, 3.622, 5.802], [8.135, 2.38, 7.119], [1.771, 6.139, 11.875], [0.884, 2.815, 6.387], [3.536, 6.479, 7.664], [10.136, 1.617, 9.12], [1.424, 10.497, 6.466], [8.848, 4.271, 8.632], [2.868, 0.084, 5.729], [5.616, 8.594, 6.224], [9.321, 3.295, 11.057], [0.703, 9.109, 6.147], [6.681, 7.191, 11.935], [2.697, 3.495, 11.83], [4.823, 10.135, 9.975], [10.112, 3.799, 6.298], [4.063, 2.558, 9.846], [3.656, 6.543, 9.268], [1.507, 2.741, 7.903], [5.198, 6.665, 9.814], [8.639, 8.873, 12.122], [4.526, 10.05, 11.571], [2.663, 7.611, 10.016], [3.228, 10.097, 14.417], [6.813, 8.966, 18.126], [10.305, 0.887, 20.372], [8.558, 10.271, 20.086], [10.269, 1.148, 18.174], [6.806, 9.949, 21.897], [8.556, 7.547, 19.894], [8.553, 2.298, 19.886], [10.188, 5.08, 16.448], [8.536, 6.434, 16.302], [8.501, 1.165, 16.245], [5.055, 8.802, 21.475], [8.509, 3.942, 16.124], [1.601, 1.104, 16.332], [1.554, 8.803, 21.478], [1.554, 5.025, 20.088], [4.988, 3.901, 16.099], [5.054, 10.272, 20.083], [8.554, 3.549, 21.472], [4.917, 6.505, 16.334], [8.555, 5.022, 20.086], [5.253, 9.102, 16.089], [8.571, 7.799, 17.757], [3.306, 2.256, 21.842], [3.309, 7.508, 21.85], [1.584, 9.085, 16.138], [6.805, 6.136, 20.377], [3.345, 3.634, 18.08], [10.205, 10.41, 16.444], [10.601, 10.124, 14.325], [5.052, 5.024, 20.087], [6.802, 7.508, 21.845], [6.804, 2.257, 21.84], [3.231, 6.397, 18.253], [3.217, 5.338, 14.469], [5.051, 7.549, 19.89], [5.118, 1.129, 16.258], [5.052, 2.298, 19.886], [10.301, 2.255, 21.845], [1.554, 10.273, 20.085], [3.304, 0.887, 20.371], [1.551, 7.551, 19.896], [3.341, 8.944, 17.906], [8.534, 2.565, 17.732], [8.556, 8.801, 21.476], [3.315, 5.06, 16.658], [3.303, 9.949, 21.898], [1.551, 2.3, 19.888], [5.053, 3.549, 21.472], [10.306, 9.948, 21.901], [10.302, 7.506, 21.854], [1.558, 7.783, 17.784], [10.304, 6.139, 20.38], [1.525, 2.527, 17.764], [1.553, 3.551, 21.474], [6.806, 0.886, 20.37], [3.303, 6.139, 20.379], [6.847, 10.374, 16.684], [10.379, 6.396, 18.141], [1.563, 4.0, 16.33], [6.807, 1.16, 18.247], [6.838, 5.178, 16.434], [5.088, 7.83, 17.828], [5.066, 2.544, 17.754], [6.804, 4.697, 21.9], [6.338, 5.57, 14.443], [10.334, 8.943, 17.908], [6.772, 3.685, 17.921], [6.769, 6.418, 18.173], [10.304, 4.696, 21.902], [3.389, 10.455, 16.518], [3.303, 4.697, 21.902], [4.988, 7.521, 14.188], [1.641, 6.11, 14.339], [8.472, 9.183, 16.215], [3.358, 1.147, 18.215], [10.242, 3.658, 17.962], [1.676, 6.529, 16.141], [1.644, 9.395, 14.366], [0.91, 8.818, 11.731], [5.077, 4.042, 13.464], [4.409, 6.165, 12.332], [10.602, 5.402, 14.369]]}, "run_times": ["melt and quench of 2 cells with the learned potential PET-MAD, 64 runs (155 atoms): 2,180 to 5,433 s each on 4 vCPUs (AMD EPYC, Intel Xeon).", "r²SCAN relaxation, 128 runs (155 atoms): 104 to 811 s each on 16 vCPUs (AMD EPYC, Intel Xeon).", "HSE06 single point, 4 runs (155 atoms): 494 to 588 s each on 16 vCPUs (AMD EPYC)."]}